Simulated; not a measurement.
{"formula": "BiGeTe3", "space_group": "P-31m", "property": "point defect", "of": {"defect": "N on Te's site"}, "method": {"name": "HSE06 supercell at one k-point, with the atoms held where r²SCAN+rVV10 left them after a search in PBEsol, and corrected for its size", "program": "VASP 6.6.1, with our DFT code for the band gap and the permittivities, and pydefect 0.10.1 for the correction"}, "notes": ["Only the nearest neighbours are listed, so longer bonds may be left out.", "A shallow level's depth isn't the hybrid's own, since the model takes its mass and permittivity from the study in r²SCAN.", "The remaining notes are on the crystal's structure and ground state.", "Without spin–orbit coupling, the gap in r²SCAN+rVV10 of a compound of Pb, Bi or Po can be far wider than the real one, as it is in PbTe and Bi₂Te₃.", "With spin–orbit coupling a gap in r²SCAN+rVV10 is usually too narrow, so it needn't be nearer the real one than the gap without."], "caution": "Some of these results are doubtful; see the notes after them.", "structure": {"cell": {"a": 7.359, "c": 7.258}, "sites": [["Bi", "2c", "1/3", "2/3", 0], ["Ge", "2e", 0, 0, 0.1661], ["Te", "6k", 0.3349, 0, 0.277]], "relaxed_in": "r²SCAN+rVV10", "starting_structure": "a calculated one, made by putting other elements into a structure from the Materials Project or the Crystallography Open Database and relaxing it with the learned potential PET-OMat"}, "values": {"host_band_gap_eV": 0.75, "stable_charges": [0, -1], "transition_levels": [{"charges": "0/-1", "above_valence_band_eV": 0.01, "below_conduction_band_eV": 0.74, "kind": "shallow acceptor"}]}, "ground_state": {"method": "r²SCAN+rVV10", "program": "our DFT code", "energy_above_hull_meV_per_atom": 0, "magnetic_order": "none"}, "notes_on_the_results": {"notes": ["Charges from +1 to −1 were calculated, in a supercell of 50 atoms whose images lie 10.3 Å apart. There, at one mean-value k-point, away from Γ, VASP relaxed ten defect structures with PBEsol, and then, with r²SCAN+rVV10, the best at each charge that the defect held. A relaxation stops, often at its first step in the second functional, once it is predicted to gain under 4 meV more in the first or 8 meV in the second, and that gain is counted. One that runs out of steps may have up to 50 meV left. The size correction (after Kumagai and Oba) uses a static permittivity of 11 to 36 by axis, from our DFT code's perturbation theory with r²SCAN. That functional gives this crystal a direct gap of only 0.54 eV, so the permittivity is a rough one, from a coarse k-mesh that avoids the points of high symmetry.", "VASP then ran HSE06 on two of the defect's structures and on the perfect cell, with the atoms held. Those are the states that were stable in r²SCAN or might become so, and the hybrid hasn't tested any other charge. The valence-band top is the perfect cell's highest level, moved by r²SCAN's step from its k-point to the true top, and the gap of 0.7 eV is HSE06's by our DFT code. Spin–orbit coupling is left out, and may narrow that gap by up to about 1 eV.", "As the Fermi level rises through the gap, the defect's charge goes from 0 to −1. (0/−1) is shallow: no deeper state of its hole was found, and a hydrogen-like model with a calculated band mass of 0.45 free-electron masses binds it by roughly 0.011 eV. No positive state was found to be stable in the gap.", "Counting from the valence-band top, the study from r²SCAN+rVV10's energies, in the same gap, has (0/−1) shallow, about 0.011 eV from the valence-band top by a hydrogen-like model.", "At a charge of −1, it has 1 Ge at 1.85 Å, where Te had 1 Ge at 2.59 Å, and lies 1.0 Å off the site.", "In HSE06 some of the charge is in a band at a charge of 0, so that state is left out.", "These further numbers aren't settled. A state at a charge of 0 isn't counted, since some of the charge is in a band. If it is counted, then by HSE06's own states, at 0 and −1, (0/−1) lies 0.22 eV inside the valence band. The energy of so spread a hole depends on the cell. At its one k-point, the perfect crystal's highest filled level lies 0.31 eV below the valence-band top, and the hole gains up to 0.08 eV by exchange with itself."], "on_the_method": {"known_error": "Only two deep acceptors' levels were checked, which were 0.06 and 0.13 eV deeper than measured."}}, "run_times": {"this_property": ["Our DFT code, r²SCAN single point, 2 runs (10 atoms): 6 s (36 k-points) and 9 s (5×5×5 k-mesh) on 4 vCPUs (AMD EPYC).", "Our DFT code, r²SCAN single point with band energies (10 atoms, 81 k-points, bands at 66 k-points): 9 s on 16 vCPUs (AMD EPYC).", "Our DFT code, r²SCAN single point with band energies, 2 runs (10 atoms, 81 k-points): 10 s (bands at 22 k-points) and 10 s (bands at 21 k-points) on 4 vCPUs (AMD EPYC).", "Our DFT code, HSE06 single point with band energies (10 atoms, 4×4×4 k-mesh, bands at 1 k-point): 49 s on 16 vCPUs (AMD EPYC).", "Our DFT code, r²SCAN single point with band energies (10 atoms, 4×4×4 k-mesh, bands at 4 k-points): 7 s on 4 vCPUs (Intel Xeon Platinum 8488C).", "Our DFT code, r²SCAN DFPT permittivity and Born charges with their ground state (10 atoms, 3×3×3 k-mesh): 6.8 min on 4 vCPUs (Intel Xeon 6975P-C).", "Our DFT code, r²SCAN DFPT Γ-point phonons with their ground state (10 atoms, 3×3×3 k-mesh): 20 min on 4 vCPUs (AMD EPYC 9R45).", "pydefect, finite-size charge corrections, 10 runs: 2 to 3 s each on 4 vCPUs (AMD EPYC), summing to 24 s.", "Its runs, timed or not, include those on the perfect crystal, and the semilocal search for the defect's structures."]}}